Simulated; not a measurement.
{"formula": "MnVSbO6", "space_group": "Pbcn", "property": "lattice thermal conductivity", "of": {"temperature_K": 300}, "method": {"name": "the phonons' Boltzmann equation with three-phonon, four-phonon and isotope scattering but none by spins, and wave-like tunnelling between branches, on forces from r²SCAN+U", "program": "The DFT code, phono3py 4.13 and FourPhonon 1.3, with our own scripts for the force constants", "known_error": "In our test of r²SCAN near 300 K on 44 crystals that are bonded in three dimensions, it lay typically 13% above single crystals' measured values and 50% above polycrystals', and one in ten was off by a factor of 2. None of those was a metal or a magnet, or held hydrogen."}, "notes": ["The conductivity is a mean over directions, for the perfect lattice as it is at 0 K, whether or not that survives to this temperature.", "The force constants were fitted to the forces in 40 randomly displaced supercells, with Born charges found by perturbation theory with PBEsol+U, on the crystal as relaxed in that, with a U of 3.9 eV on Mn and 2.4 eV on V.", "The forces are those of the ferromagnetic state that was calculated, at 0 K. Heat that the spins carry is left out, and so is their scattering of phonons. That scattering would lower the lattice's part, above all where the spins are disordered. In our test at 300 K, MnF₂, MnO and MnTe, and NiO and Fe₂O₃ with a U, came out at 0.7 to 1.4 times their measured conductivities, but Cr₂O₃ at 3.4 times.", "The strongest bonds set the cubic forces' share, which says little of a loosely held atom.", "The carriers' medians are weighted by the heat that each mode carries, and that of the free path needn't be the product of the other two. These medians follow whichever modes still carry the heat, so more scattering can raise them.", "The carriers' speed along a direction is only its part that way, and the figures that name no direction are of the mean.", "Branches are counted from the lowest at each wavevector.", "The phonons' mesh has 147 wavevectors, and a listed mode's share of the heat is that of all its equivalent wavevectors together. The modes nearest Γ also stand for the longer waves that the mesh misses, so their shares, and those of the lowest frequencies, depend on the mesh.", "Tunnelling between branches is in the conductivity, and is left out of the shares of the heat and of the medians.", "The grains' walls are taken to scatter every phonon. The values by axis within one grain have the bulk crystal's tunnelling.", "An element's sites are numbered in the order in which the structure lists them.", "The heat capacity and the diffusivity too are the vibrations' alone.", "Wavevectors q are in the reciprocal axes of the conventional cell.", "The values leave out spin–orbit coupling.", "The remaining notes are on the crystal's structure and ground state.", "In our tests on oxides of divalent Mn or Ni, the gap in r²SCAN with a U was mostly too narrow, by up to 1.8 eV.", "r²SCAN+U can choose the wrong magnetic order, or give one to a crystal that really has none."], "caution": "The crystal's structure or ground state is in some doubt; see the notes after the results.", "values": {"conductivity_W_per_m_K": 7.6, "conductivity_by_axis_W_per_m_K": {"a": 7.5, "b": 4.2, "c": 11}, "isotopically_pure_conductivity_W_per_m_K": 7.6, "conductivity_in_100_nm_grains_W_per_m_K": 5.1, "conductivity_by_axis_within_one_100_nm_grain_W_per_m_K": {"a": 5.4, "b": 2.4, "c": 7.5}, "frequency_below_which_heat_is_carried_in_100_nm_grains_cm-1": {"50%": 98, "90%": 247}, "percent_of_heat_by_the_lowest_three_branches_in_100_nm_grains": 43, "lattice_thermal_diffusivity_mm2_per_s": 2.8, "isochoric_heat_capacity_MJ_per_m3_K": 2.75, "heat_carriers": {"median_free_path_nm": 38, "median_speed_km_per_s": 3.2, "median_lifetime_ps": 11, "percent_of_heat_capacity_that_carries_half_the_heat": 0.82}, "heat_carriers_along_the_best_direction": {"median_speed_km_per_s": 3.1, "median_lifetime_ps": 10.0, "percent_of_heat_capacity_that_carries_half_the_heat": 0.56}, "heat_carriers_along_the_worst_direction": {"median_speed_km_per_s": 3.1, "median_lifetime_ps": 24, "percent_of_heat_capacity_that_carries_half_the_heat": 0.09}, "frequency_below_which_heat_is_carried_cm-1": {"50%": 78, "90%": 201}, "percent_of_heat_by_frequency_cm-1": {"0 to 50": 27, "50 to 100": 40, "100 to 150": 17, "150 to 200": 5, "200 to 250": 4, "250 to 300": 2, "over 300": 5}, "percent_of_heat_by_branch": {"1": 19, "2": 22, "3": 12, "4": 5, "5": 13, "6": 3, "7 to 108": 26}, "modes_that_carry_the_most_heat": [{"branch": 5, "at": "q = (0, 0, 1/7)", "equivalent_wavevectors": 2, "frequency_cm-1": 71, "speed_km_per_s": 7.2, "lifetime_ps": 23, "percent_of_heat": 4.9}, {"branch": 2, "at": "q = (0, 1/3, 0)", "equivalent_wavevectors": 2, "frequency_cm-1": 24, "speed_km_per_s": 3.5, "lifetime_ps": 140, "percent_of_heat": 4.3}, {"branch": 5, "at": "q = (0, 1/3, 1/7)", "equivalent_wavevectors": 4, "frequency_cm-1": 81, "speed_km_per_s": 6.6, "lifetime_ps": 14, "percent_of_heat": 4.1}, {"branch": 3, "at": "q = (1/7, 0, 0)", "equivalent_wavevectors": 2, "frequency_cm-1": 63, "speed_km_per_s": 5.8, "lifetime_ps": 22, "percent_of_heat": 3.5}, {"branch": 1, "at": "q = (0, 0, 1/7)", "equivalent_wavevectors": 2, "frequency_cm-1": 37, "speed_km_per_s": 3.8, "lifetime_ps": 56, "percent_of_heat": 3.4}, {"branch": 3, "at": "q = (0, 1/3, 0)", "equivalent_wavevectors": 2, "frequency_cm-1": 39, "speed_km_per_s": 6.0, "lifetime_ps": 32, "percent_of_heat": 2.9}, {"branch": 2, "at": "q = (1/7, 1/3, 1/7)", "equivalent_wavevectors": 8, "frequency_cm-1": 54, "speed_km_per_s": 3.2, "lifetime_ps": 21, "percent_of_heat": 2.6}, {"branch": 2, "at": "q = (1/7, 1/3, 0)", "equivalent_wavevectors": 4, "frequency_cm-1": 47, "speed_km_per_s": 3.3, "lifetime_ps": 30, "percent_of_heat": 2.2}], "heat_capacity_weighted_anharmonic_linewidth_percent_of_frequency": 1.3, "cubic_forces_at_classical_thermal_displacements_percent_of_harmonic": 14, "four_phonon_percent_of_heat_carrying_phonons_scattering": 3, "tunnelling_percent_of_conductivity": 7}, "structure": {"cell": {"a": 4.658, "b": 17.191, "c": 4.96}, "sites": [["Mn", "4c", 0, 0.0583, 0.25], ["V", "4c", 0, 0.3983, 0.25], ["Sb", "4c", 0, 0.7184, 0.25], ["O", "8d", 0.204, 0.3673, 0.5573], ["O", "8d", 0.2453, 0.2947, 0.0752], ["O", "8d", 0.2485, 0.4571, 0.1111]], "relaxed_in": "r²SCAN+U (U = 1.7 eV on Mn and 1 eV on V)", "starting_structure": "a measured one from the Crystallography Open Database"}, "ground_state": {"method": "r²SCAN+U", "program": "dft", "energy_above_hull_meV_per_atom": 0, "magnetic_order": "ferromagnetic", "kind_of_order_is_decided_in_this_method": false}, "notes_on_the_results": {"notes": ["The conductivity would be 3% higher without four-phonon scattering, and unchanged in the relaxation-time approximation.", "Our own correction for the longest sound waves, which phono3py's mesh samples poorly, gives 16% of the conductivity.", "Tunnelling isn't calculated again for the mean values without four-phonon scattering, with one isotope of each element and in grains, but is held at 0.52 W/(m K).", "By the fitted force constants, the lowest optical mode at Γ is 52 cm⁻¹, moving the atoms mostly along a, with 61% of its kinetic energy on Sb and 26% on O (15% on O2); and the lowest mode of the waves that double the cell, at q = (0, 1/2, 0), is 30 cm⁻¹, moving the atoms mostly along a, with 44% of its kinetic energy on Sb, 29% on O (12% on O2), 14% on Mn and 13% on V. Under 40 cm⁻¹ the fit can be off by tens of cm⁻¹, and can hide a weak instability.", "A separate calculation of its harmonic spectrum, by frozen waves, found no imaginary mode at its own wavevectors.", "The remaining notes are on the crystal's structure and ground state.", "The magnetic order is undecided, since the lowest states are too close to rank with confidence."]}, "run_times": {"this_property": ["Drawing of randomly displaced supercells: 3 s on 4 vCPUs (AMD EPYC).", "r²SCAN+U single point, 21 runs (spin-polarised): from 51 s (180 atoms, 3 k-points) to 8.3 min (180 atoms, 18 k-points) on 16 vCPUs, summing to 37 min.", "r²SCAN+U single point, 6 runs (spin-polarised): from 5 s (144 atoms, 6 k-points) to 12 s (180 atoms, 18 k-points) on one H100 GPU, summing to 37 s.", "r²SCAN+U single point, 17 runs (spin-polarised): from 98 s (108 atoms, 6 k-points) to 5.6 min (144 atoms, 4 k-points) on 4 vCPUs, summing to 50 min.", "PBEsol+U single point, 2 runs (36 atoms, spin-polarised): 21 s (24 k-points) and 82 s (112 k-points) on 4 vCPUs (Intel Xeon 6975P-C).", "PBEsol+U relaxation (36 atoms, 24 k-points, spin-polarised, 6 steps): 48 s on 4 vCPUs (Intel Xeon 6975P-C).", "PBEsol+U single point with band energies, 2 runs (36 atoms, 112 k-points, spin-polarised): 76 s (bands at 14 k-points) and 1.8 min (bands at 58 k-points) on 4 vCPUs.", "PBEsol+U DFPT permittivity and Born charges with their ground state (36 atoms, 40 k-points, 160-point k-mesh for the field's response in a reduced basis, spin-polarised): 5.1 min on one H100 GPU.", "phono3py and FourPhonon, phonon Boltzmann transport with three-phonon scattering and randomly sampled four-phonon processes, after a fit of force constants to given forces (36 atoms, 147 three-phonon q-points): 8.0 min on 16 vCPUs (AMD EPYC).", "Together these used 16 vCPU-hours and 5.7 min of an H100."]}}